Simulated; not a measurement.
{"formula": "YMg2ZrAu4", "space_group": "P4/mmm", "property": "optical response and colour of a metal", "method": {"name": "r²SCAN", "program": "dft", "known_error": "In our tests on 21 metals, its reflectance near 633 nm missed the measured one by 4 percentage points in the median, but by 19 to 28 in copper, TiN and AuAl₂, and in an earlier test by 38 in VN."}, "notes": ["The spectrum is that of independent particles, without local fields or spin–orbit coupling. The free electrons' damping isn't calculated, but taken as 0.1 eV. The transitions between bands are smeared by 0.1 eV, and their lifetimes, which would smooth peaks and dips, are left out.", "A reflectance is a flat surface's at normal incidence, and the colour is that of its mirror reflection in daylight. They and ε are means over polarisations. The film is free-standing and has that mean ε, and the sunlight is AM1.5G. The sphere is far smaller than the wavelength, and a value for a range is a mean over photon energy. The dip is the lowest clear local minimum from 390 to 750 nm, and its place is only rough.", "r²SCAN puts the filled d bands of Au too high, so any transitions from them begin too low, in a true metal by some tenths of an eV.", "The lowest plasmon is taken as the first energy at which ε₁ rises through zero with an ε₂ under 2, or under 5 if that zero is sharp. The strongest peak of energy loss can lie far higher. Over 8 eV ε₁ often grazes zero, so the plasmon can be many eV wide, and another zero could have counted. Its energy hasn't been tested against measurement."], "values": {"unscreened_plasma_energy_of_free_electrons_eV": 5.55, "least_unscreened_plasma_energy_over_polarisations_eV": 5.5, "polarisation_of_plasmon_and_onset": "none, as they are those of the mean ε", "lowest_plasmon_eV": 11.79, "interband_onset_eV": null, "reflectance_percent": {"450 nm": 42, "550 nm": 44, "633 nm": 54, "650 nm": 56}, "permittivity_at_633_nm": {"ε1": -4.6, "ε2": 9.2}, "dip_in_reflectance": {"wavelength_nm": 500, "reflectance_percent": 39}, "interband_ε2": {"0.5 eV": 73, "0.75 eV": 34, "1 eV": 22, "1.25 eV": 16, "1.5 eV": 12, "2 eV": 8.8, "3 eV": 9.7, "5 eV": 6.8}, "plasmonic_quality_−ε1/ε2_at_633_nm": 0.5, "colour_CIELAB": {"L*": 73, "a*": 7, "b*": 5, "C*": 9}, "sunlight_absorbed_by_an_opaque_piece_percent": 37, "daylight_through_a_10_nm_film_percent": 43, "width_of_hyperbolic_range_eV": 0.0, "absorption_of_a_small_sphere_in_water_um2_per_um3": {"400 to 700 nm": 24, "700 to 1350 nm": 6.1}, "mean_interband_ε2_from_800_to_2500_nm": 28}, "structure": {"cell": {"a": 4.814, "c": 6.772}, "sites": [["Y", "1a", 0, 0, 0], ["Mg", "1b", 0, 0, 0.5], ["Mg", "1c", 0.5, 0.5, 0], ["Zr", "1d", 0.5, 0.5, 0.5], ["Au", "4i", 0, 0.5, 0.2679]], "relaxed_in": "r²SCAN", "starting_structure": "a calculated one from the Open Quantum Materials Database"}, "ground_state": {"method": "r²SCAN", "program": "dft", "energy_above_hull_meV_per_atom": 0, "magnetic_order": "none"}, "notes_on_the_results": {"notes": ["The free electrons' plasma energy is 5.55 eV (5.5 across c and 5.7 along c). The mean ε₁ first rises through zero at 2.40 eV, but with an ε₂ of 8.8 that is too damped to count as a plasmon. The lowest zero that is sharp, or has little loss, is the plasmon at 11.79 eV.", "Up to 8 eV, the mean ε₂ of the transitions between bands has a local peak of 12 at 3.3 eV. It is already over 1 at 0.3 eV, the lowest energy that is looked at, so no onset is given. A clear window, in which it stays under 1 just above the plasmon, is looked for only where the plasmon lies under 5 eV.", "At 633 nm, depending on the polarisation, it reflects 56% across c and 49% along c, a contrast of 6 points by the unrounded values.", "The absorption of a small sphere of it in water has no strong, clear peak between 0.5 and 5 eV, but rises to 59 μm² per μm³ by 5 eV. The sphere's plasmon needs ε₁ near −3.5 and a small ε₂.", "From 6.31 eV to 6.55 eV, ε₁ is negative for one polarisation and positive for another, and that is the widest of several such stretches. But to count as hyperbolic it has to be larger in size than ε₂ in both, and no such range is 0.05 eV wide. Within that stretch it comes nearest at 6.38 eV, where ε is 0.36 + 6.8i across c and −0.36 + 7.2i along c."]}, "run_times": {"this_property": ["r²SCAN single point with independent-particle optics (8 atoms, 392 k-points, 196-point k-mesh for the optics, 118 bands, k·p interpolation between the k-points): 54 s on 4 vCPUs (AMD EPYC)."]}}